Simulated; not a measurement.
{"formula": "K3SbS4", "space_group": "Cmc2_1", "property": "relaxed structure and ground state", "method": {"name": "vdW-DF2", "program": "VASP 6.6.1", "in_general": "The crystal is relaxed with density functional theory in VASP, a plane-wave PAW code, using vdW-DF2, a nonlocal van der Waals functional, with spin. DFT starts from a learned potential's guess (PET-MAD or PET-OMat) where that lies near the starting structure, and from the starting structure too where the guess goes far. A few collinear magnetic orders are tried wherever a moment survives, and the relaxation keeps the starting symmetry unless such an order lowers it. All this is at 0 K, for perfectly ordered crystals, without zero-point energy, spin–orbit coupling or a Hubbard U. VASP gives the energies, forces and stresses, and our own optimiser moves the atoms and the cell, with the stress corrected for the finite cutoff."}, "structure": {"cell": {"a": 10.896, "b": 11.528, "c": 7.838}, "sites": [["K", "4a", 0, 0.1988, 0], ["K", "8b", 0.221, 0.4669, 0.0064], ["Sb", "4a", 0, 0.2557, 0.5009], ["S", "4a", 0, 0.0688, 0.3576], ["S", "4a", 0, 0.4102, 0.2903], ["S", "8b", 0.181, 0.2723, 0.6778]], "relaxed_in": "vdW-DF2", "starting_structure": "a measured one from the Crystallography Open Database", "before_relaxation": {"space_group": "Cmc2_1", "cell": {"a": 10.712, "b": 11.289, "c": 7.705}, "sites": [["K", "4a", 0, 0.2007, 0], ["K", "8b", 0.2232, 0.4699, 0.0078], ["Sb", "4a", 0, 0.2547, 0.4996], ["S", "4a", 0, 0.071, 0.3553], ["S", "4a", 0, 0.4091, 0.2957], ["S", "8b", 0.1778, 0.2692, 0.6748]]}}, "values": {"volume_Å3_per_atom": 30.76, "density_g_per_cm3": 2.48, "formation_energy_eV_per_atom": -1.043, "band_gap_eV": 1.72, "least_direct_gap_eV": 1.72, "magnetic_order": "none"}, "measured": ["Measured at an unlisted temperature: a = 10.712 Å, b = 11.289 Å and c = 7.705 Å (Bensch and Dürichen, Zeitschrift für Kristallographie - New Crystal Structures 212, 95, 1997; COD 8103946). The relaxed volume is 5.7% larger. In the measured cell, the relaxed fractional coordinates put every atom within 0.06 Å of its measured place."], "notes_on_the_results": {"notes": ["Relaxed K₃SbS₄: space group Cmc2_1, 16 atoms in the primitive cell, 30.76 Å³ per atom, 2.48 g/cm³", "Neighbours: K1 has 7 S (5 at 3.18 to 3.33 and 2 at 3.76 Å). K2 has 6 S at 3.25 to 3.44 Å. Sb has 4 S (2 at 2.42 and 2 at 2.43 Å) [SbS₄ tetrahedron]. S1 has 1 Sb at 2.43 Å and 4 K (1 at 3.18 and 3 at 3.28 Å). S2 has 1 Sb at 2.43 Å and 5 K (2 at 3.27, 1 at 3.33 and 2 at 3.34 Å). S3 has 1 Sb at 2.42 Å and 5 K at 3.25 to 3.76 Å. The shortest K–K distance is 3.92 Å and K–Sb 3.97 Å.", "Formation energy: −1.043 eV per atom, from bcc K (space group Im-3m), rhombohedral Sb (space group R-3m) and orthorhombic S₈ (space group Fddd).", "Magnetism: no moments survive from a start with parallel spins.", "Band gap (vdW-DF2): 1.72 eV, direct, at Γ."]}, "run_times": {"this_calculation": ["VASP, vdW-DF2 single point, 2 runs (16 atoms): 1.8 min (48 k-points) and 2.6 min (16 k-points, spin-polarised, light settings) on 32 vCPUs.", "The learned potential PET-OMat, finite-difference Hessian to precondition DFT's relaxation (16 atoms): 9 s on 4 vCPUs (Intel Xeon).", "VASP, vdW-DF2 relaxation (16 atoms, 16 k-points, 5 steps): 4.9 min on 32 vCPUs (AMD EPYC).", "VASP, vdW-DF2 single point with band energies (16 atoms, 3×3×3 k-mesh, bands at 47 k-points): 3.2 min on 32 vCPUs (AMD EPYC).", "Together these used 6.7 vCPU-hours."]}}